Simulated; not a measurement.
{"formula": "Li3Au4Al", "space_group": "I4/mmm", "property": "Bader charges", "method": {"name": "r²SCAN, with Bader's analysis of the density", "program": "our DFT code", "known_error": "In our tests on over 100 crystals, our DFT code's and VASP's mean charges of an element differed by 0.01 e in the median, and by about 0.3 e at most, in perchlorates, where our DFT code's match a calculation with all the electrons."}, "notes": ["A Bader charge is not an oxidation state: in a salt it's usually smaller, and in an alloy it also counts how the atoms share the space.", "Our own script averages the atoms' charges, and gives any maximum of the density on a bond between two like atoms of a non-metal or metalloid to those atoms.", "Electrons between the atoms, as in an electride, count as an atom's unless the density has a maximum there.", "The values leave out spin–orbit coupling."], "structure": {"cell": {"a": 4.456, "c": 12.016}, "sites": [["Li", "2a", 0, 0, 0], ["Li", "4e", 0, 0, 0.2502], ["Au", "8g", 0, 0.5, 0.1253], ["Al", "2b", 0, 0, 0.5]], "relaxed_in": "r²SCAN", "starting_structure": "a calculated one from the Alexandria database"}, "values": {"mean_charges_e": {"Li": 0.86, "Au": -1.12, "Al": 1.88}, "mean_basin_volumes_Å3": {"Li": 3.1, "Au": 25.8, "Al": 6.8}}, "ground_state": {"method": "r²SCAN", "program": "our DFT code", "energy_above_hull_meV_per_atom": 3, "magnetic_order": "none"}, "run_times": {"this_property": ["Our DFT code, r²SCAN single point with Bader charges (8 atoms, 800 k-points): 11 s on 4 vCPUs (AMD EPYC)."]}}